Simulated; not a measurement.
{"formula": "Ag2CdSiTe2Se2", "space_group": "C2", "property": "spontaneous polarisation and its reversal", "method": {"name": "r²SCAN+rVV10, with a search for a non-polar structure from which the Berry phase could be followed, at 0 K", "program": "The DFT code, with our own scripts for that search", "known_error": "The error of these figures isn't known, since our tests against measurement counted no such run."}, "notes": ["Of six far references that were found, DFT was given only the two that a learned potential, PET-OMat, chose after relaxing each itself. No value here is the potential's.", "References were sought only in the crystal's primitive cell. An antipolar order that needs a larger cell wasn't tried, and could lie far lower, even below the crystal.", "The search can miss a real ferroelectric, as in our tests it did NaNO₂, which reverses by turning its groups.", "The values leave out spin–orbit coupling.", "The remaining notes are on the crystal's structure and ground state.", "r²SCAN+rVV10 puts Cu's and Ag's filled d levels too high, so such a compound's gap is typically 0.6 to 1.1 eV too narrow, and can close.", "With spin–orbit coupling a gap in r²SCAN+rVV10 is usually too narrow, so it needn't be nearer the real one than the gap without."], "caution": "Some of these results are doubtful; see the notes after them.", "values": {"spontaneous_polarisation_μC_per_cm2": null, "switching_barrier_upper_bound_meV_per_atom": null, "polar_well_depth_upper_bound_meV_per_atom": null, "ideal_switching_field_upper_bound_MV_per_cm": null}, "structure": {"cell": {"a": 13.541, "b": 6.044, "c": 6.004, "beta": 114.75}, "sites": [["Ag", "4c", 0.2487, 0, 0.2842], ["Cd", "2a", 0, 0.533, 0], ["Si", "2b", 0, 0.051, 0.5], ["Te", "4c", 0.1277, 0.8039, 0.8387], ["Se", "4c", 0.1102, 0.253, 0.3738]], "relaxed_in": "r²SCAN+rVV10", "starting_structure": "a calculated one from the Open Quantum Materials Database"}, "ground_state": {"method": "r²SCAN+rVV10", "program": "dft", "energy_above_hull_meV_per_atom": 60, "magnetic_order": "none"}, "notes_on_the_results": {"notes": ["This run failed a check, so its figures are only in these notes, as calculated, and aren't given as values. The non-polar structure that was found is so distant that, without a firm path to it, it says little of the polar well.", "No polarisation or barrier is given. The reference is a non-polar structure halfway to the reversed crystal, but it has no gap, or one under 0.15 eV, in r²SCAN+rVV10 (whose gaps are usually too narrow). Each atom is taken straight to a nearby place of its kind in the reversed copy, so routes on which a group turns far, and most on which layers slide, aren't tried.", "Relaxed with its symmetry held, the reference has space group Immm, and came out 484 meV per atom above the crystal.", "With its own axes and origin, it has a = 5.168 Å, b = 5.319 Å and c = 13.333 Å, with Ag at 4i (0, 0, 0.2381), Cd at 2a (0, 0, 0), Si at 2c (0.5, 0.5, 0), Te at 4j (0.5, 0, 0.3508) and Se at 4j (0.5, 0, 0.0937).", "The reference lies so high that it says little of how firmly the crystal is polar, and no depth is given for the polar well.", "The search found only far references, which take a large shear, or a shift of over 1.2 Å for some atom or 0.56 Å as a root mean square. A real crystal may well not switch by so long a route."]}, "run_times": {"this_property": ["The learned potential PET-OMat, screening of polarisation-switching paths (8 atoms, 6 paths): 24 s on 4 vCPUs (AMD EPYC).", "r²SCAN+rVV10 relaxation, 7 runs (8 atoms): from 19 s (120 k-points, 11 steps) to 50 s (240 k-points, 11 steps) on 16 vCPUs, summing to 3.6 min.", "Together these used 59 vCPU-minutes."]}}